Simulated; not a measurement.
{"formula": "Hf2Co12P7", "space_group": "P-6", "property": "orbital make-up of the electronic states", "method": {"name": "r²SCAN, with Löwdin's projections of the states", "program": "our DFT code", "known_error": "In our tests on 61 crystals, our DFT code and VASP agreed within 0.05 eV on a centre and 1 point on a share nine times in ten, but another choice of orbitals often changes a share by 10 to 60% of itself, and typically moves a centre by 0.1 eV, or by 0.3 for an early metal's d and 0.7 for a metal's p."}, "notes": ["Our DFT code projects the states on free atoms' orbitals, made orthogonal by Löwdin's method, and our own script averages over energy, so counts and shares are approximate.", "A shell's centre is the mean energy of the middle 80% of its filled states, over all its element's atoms, and its marks are the means around their 10% and 90% points. Its count includes its share of the bonds, so a formally empty shell has one too.", "Energies are from the Fermi level, and states are counted down to −12 eV, or −17 for Hf 5d and P 3p. A shell may have gaps between its marks, so its centre is a mean and needn't be a level. Weight in a distant band can pull a mark far out, and the centre too.", "Densities of states are of both spins, and are converged to about 5%, except beside narrow peaks and in dips. Those at the Fermi level are averaged over about 0.1 eV, so beside a steep edge they take in its tail.", "The rest of the states lies in shells that aren't named, such as most elements' outer s, or in no orbital, as between the atoms. Most metals' empty p shells aren't projected on, so their neighbours' counts and shares take in part of that weight.", "These states are calculated without spin–orbit coupling, which would split Hf 5d.", "The remaining notes are on the crystal's structure and ground state.", "r²SCAN can give a metal moments that are too large, or that the real one lacks, and can choose the wrong order."], "structure": {"cell": {"a": 8.827, "c": 3.527}, "sites": [["Hf", "1a", 0, 0, 0], ["Hf", "1d", "1/3", "2/3", 0.5], ["Co", "3j", 0.1039, 0.3968, 0], ["Co", "3j", 0.3915, 0.2137, 0], ["Co", "3k", 0.0508, 0.7712, 0.5], ["Co", "3k", 0.5338, 0.099, 0.5], ["P", "1e", "2/3", "1/3", 0], ["P", "3j", 0.0785, 0.6278, 0], ["P", "3k", 0.2576, 0.0421, 0.5]], "relaxed_in": "r²SCAN", "starting_structure": "a calculated one from the Materials Cloud three-dimensional crystals database, as copied in the data set Massive Atomic Diversity"}, "values": {"filled_shells": {"Hf 5d": {"electrons_per_atom": 3.3, "centre_eV": -3.68, "lower_mark_eV": null, "upper_mark_eV": -0.8}, "Co 3d": {"electrons_per_atom": 7.9, "centre_eV": -2.44, "lower_mark_eV": -5.1, "upper_mark_eV": -0.9}, "P 3p": {"electrons_per_atom": 3.7, "centre_eV": -5.87, "lower_mark_eV": -7.8, "upper_mark_eV": -3.0}}, "states_at_the_fermi_level_per_eV_per_atom": 0.29, "mean_states_per_eV_per_atom_in_ranges_from_the_fermi_level": {"−1.5 to 0 eV": 0.9, "−0.3 to 0 eV": 0.33, "0 to 0.3 eV": 0.37, "0 to 1.5 eV": 0.54}, "shares_at_the_fermi_level_percent": {"Co 3d": 71, "P 3p": 13, "Hf 5d": 10, "the rest": 5}, "states_at_the_fermi_level_per_eV_per_atom_of_its_element": {"Hf 5d": 0.32, "Co 3d": 0.36, "P 3p": 0.12}}, "ground_state": {"method": "r²SCAN", "program": "our DFT code", "energy_above_hull_meV_per_atom": 0, "magnetic_order": "ferromagnetic"}, "notes_on_the_results": {"notes": ["Part of Hf 5d lies far down, among the s bands, which pull its lower mark down to −9.7 eV, so that isn't given as a value.", "Within 1.5 eV of the Fermi level the density of states, per eV and atom and averaged over about 0.1 eV, is highest (1.87) at the lower end of that range. Within 1.5 eV of the Fermi level it is lowest (0.28) at −0.05 eV."]}, "run_times": {"this_property": ["Our DFT code, r²SCAN single point with density of states (21 atoms, 250 k-points, 1,539-point k-mesh for the density of states, spin-polarised): 3.4 min on 16 vCPUs (AMD EPYC)."]}}